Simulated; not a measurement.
{"formula": "Cs3IrF7", "space_group": "P4/mbm", "property": "band gap", "method": {"name": "HSE06, without phonons or spin–orbit coupling", "program": "The DFT code (and the DFT code for the ground state's spin–orbit coupling)", "known_error": "In our one test on a magnet of a 4d or 5d metal HSE06's gap was about 2 eV wider than the measured one, and in 44 magnetic insulators of 3d metals it missed by 0.7 eV on average."}, "notes": ["Spin–orbit coupling, which is left out, may change this gap.", "An atomic sphere holds only a third to three quarters of a 4d or 5d ion's spin.", "The remaining notes are on the crystal's structure and ground state.", "The magnetic orders were compared without spin–orbit coupling, which is strong on Ir, and can change which is lowest.", "r²SCAN can choose the wrong magnetic order, or give one to a crystal that really has none."], "caution": "The crystal's structure or ground state is in some doubt; see the notes after the results.", "structure": {"cell": {"a": 8.437, "c": 6.347}, "sites": [["Cs", "2a", 0, 0, 0], ["Cs", "4h", 0.1875, 0.6875, 0.5], ["Ir", "2d", 0, 0.5, 0], ["F", "2b", 0, 0, 0.5], ["F", "4g", 0.1615, 0.6615, 0], ["F", "8k", 0.3849, 0.8849, 0.2193]], "relaxed_in": "r²SCAN", "starting_structure": "a calculated one from the Alexandria database"}, "values": {"band_gap_eV": 2.14, "gap_type": "direct", "valence_top_at": "Z", "conduction_bottom_at": "Z", "least_direct_gap_eV": 2.14, "band_gap_with_spin_orbit_eV": null, "sizes_of_the_largest_moments_within_atomic_spheres_μB": {"Ir": 0.54}}, "ground_state": {"method": "r²SCAN", "program": "The DFT code, and the DFT code for spin–orbit coupling, in r²SCAN's locally collinear form", "energy_above_hull_meV_per_atom": 1, "band_gap_eV": 0.52, "band_gap_with_spin_orbit_eV": 0.82, "magnetic_order": "ferromagnetic", "kind_of_order_is_decided_in_this_method": false}, "notes_on_the_results": {"notes": ["Both edges belong to the minority spin.", "HSE06 with spin–orbit coupling isn't set up here for magnets. The change that the coupling makes in r²SCAN would leave a gap of 2.44 eV, but what it does to this partly filled shell there needn't hold in HSE06.", "The remaining notes are on the crystal's structure and ground state.", "The magnetic order is undecided, since the lowest states are too close to rank with confidence.", "Spin–orbit coupling takes the ground state's largest spin moment from 0.52 to 0.10 μB.", "The two runs' gaps are 0.85 eV with the coupling and 0.55 eV without it, and the gap that is given adds that change to the ground state's own.", "With spin–orbit coupling, Ir's spin density can point many ways within each atom, and r²SCAN has no unique form for that. The run with it takes the locally collinear form, which follows the spin's direction at each point. The gap and Ir's spin can depend strongly on that choice, and on the code. The projected form, which is the DFT code's default and takes only the spin along one axis, tends to give narrower gaps, and the multicollinear form wider ones. None is known to be the most accurate."]}, "run_times": {"this_property": ["HSE06 single point (22 atoms, 16 k-points, spin-polarised): 23 s on 16 vCPUs (AMD EPYC)."]}}